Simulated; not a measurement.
{"formula": "RbCO", "space_group": "I4/mmm", "property": "relaxed structure and formation energy", "method": {"name": "r²SCAN", "program": "dft", "known_error": "On oxides and halides in our tests, it missed measured formation enthalpies by 0.07 eV per atom and volumes by 1% on average. Its competing phases and elements may have used any of our builds. Put on one zero, their energies agreed within 0.13 meV per atom in nine of ten, but about one magnetic run in fifty ended in another state."}, "notes": ["A learned potential took the relaxation's first steps, and DFT finished it. No distortion of lower symmetry was looked for, except any that an order of spins or orbitals brings, so the crystal may be unstable against one.", "The hull is built from a list of measured and predicted phases of these elements, in the same method. Most of those were relaxed by a learned potential and then loosely by DFT, which in a few left the potential's cell as it was.", "The formation energy is relative to bcc Rb, graphite and O₂ molecules.", "Our list of phases has no other structure of this formula, so none was compared.", "The gap in r²SCAN is typically 20 to 30% too narrow, by our tests."], "values": {"formation_energy_eV_per_atom": -0.918, "energy_above_hull_meV_per_atom": 353, "cohesive_energy_eV_per_atom": 4.65, "band_gap_eV": 2.76, "gap_is_direct": false, "least_direct_gap_eV": 2.77, "density_g_per_cm3": 3.41, "volume_Å3_per_atom": 18.44, "magnetic_order": "none", "dimensions_of_bonding": 3, "is_polar": false, "nearest_neighbours_Å": {"C–C": 1.23, "C–O": 1.3, "Rb–O": 2.78}, "neighbours": {"Rb": "5 O (1 at 2.78 and 4 at 2.92 Å) and 4 C at 3.15 Å [4 more C at 3.79 Å]", "C": "1 C at 1.23 Å, 1 O at 1.30 Å (C–C–O 180°) and 4 Rb at 3.15 Å", "O": "1 C at 1.30 Å and 5 Rb (1 at 2.78 and 4 at 2.92 Å)"}, "shortest_distances_of_other_pairs_Å": {"Rb–Rb": 3.61}, "lowest_mixture_of_other_formulas": [{"formula": "Rb2CO3", "space_group": "P2_1/c", "share_of_atoms": 0.667, "formation_energy_eV_per_atom": -1.885, "structure_is_from": "the Materials Project"}, {"formula": "RbC8", "space_group": "Fddd", "share_of_atoms": 0.25, "formation_energy_eV_per_atom": -0.06, "structure_is_from": "the Materials Project"}, {"formula": "Rb", "share_of_atoms": 0.083}], "energy_above_that_mixture_meV_per_atom": 353}, "structure": {"cell": {"a": 4.126, "c": 12.999}, "sites": [["Rb", "4e", 0, 0, 0.1388], ["C", "4e", 0, 0, 0.4526], ["O", "4e", 0, 0, 0.3529]], "relaxed_in": "r²SCAN", "before_relaxation": {"source": "a calculated one from the Materials Cloud three-dimensional crystals database, as copied in the data set Massive Atomic Diversity", "space_group": "I4/mmm", "cell": {"a": 4.094, "c": 12.955}, "sites": [["Rb", "4e", 0, 0, 0.1389], ["C", "4e", 0, 0, 0.452], ["O", "4e", 0, 0, 0.3519]]}}, "notes_on_the_results": {"notes": ["No moments survive from a start with parallel spins.", "The band gap is indirect, from a point near k = (0.33, 0, 0) to Γ. The least direct gap lies at Γ. Here k is in the reciprocal axes of the conventional cell."]}, "run_times": {"relaxation_and_ground_state": ["r²SCAN single point, 2 runs (6 atoms): 4 s (400 k-points) and 13 s (100 k-points, spin-polarised) on 4 vCPUs.", "r²SCAN relaxation (6 atoms, 100 k-points, 4 steps): 7 s on 4 vCPUs (Intel Xeon Platinum 8488C).", "r²SCAN single point with band energies, 2 runs (6 atoms, 100 k-points): 4 s (bands at 61 k-points) and 4 s (bands at 16 k-points) on 4 vCPUs (AMD EPYC 9R45).", "Together these used 2.1 vCPU-minutes."]}}